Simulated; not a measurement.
{"formula": "Pd5ZnSb", "space_group": "P4/mmm", "property": "Mössbauer parameters", "of": {"nucleus": "121Sb"}, "method": {"name": "r²SCAN", "program": "dft", "known_error": "In our tests its isomer shifts missed 16 measured ones by 0.5 mm/s on average, and its quadrupole couplings missed 83 measured ones of various elements, three of them Sb's, by 10% in the median."}, "notes": ["The parameters are for atoms at rest. Velocities are for the γ ray of 37.13 keV. The coupling is eQVzz, for the ground level's tabulated quadrupole moment Q of −543 mb (Stone, IAEA, INDC(NDS)-0833, 2021).", "The isomer shift is against InSb, from the density at the nucleus by a straight line that is fitted to the measured shifts of 16 sites. In our tests that line put InSb itself at +0.47 mm/s, and not at zero. How well it ranks similar crystals hasn't been tested.", "Spin–orbit coupling is left out, which can move the gradients at and beside Sb. In our tests it moved some heavy elements' by next to nothing, and Bi's in Bi₂Se₃ by over half."], "structure": {"cell": {"a": 4.008, "c": 7.177}, "sites": [["Pd", "1a", 0, 0, 0], ["Pd", "4i", 0, 0.5, 0.2596], ["Zn", "1c", 0.5, 0.5, 0], ["Sb", "1b", 0, 0, 0.5]], "relaxed_in": "r²SCAN", "starting_structure": "a calculated one from the Open Quantum Materials Database"}, "values": {"sites": {"Sb": {"isomer_shift_mm_per_s": 1.76, "quadrupole_coupling_mm_per_s": 2.69, "Vzz_1e21_V_per_m2": -6.13, "asymmetry": 0, "Vzz_axis": "along c"}}}, "ground_state": {"method": "r²SCAN", "program": "dft", "energy_above_hull_meV_per_atom": 35, "magnetic_order": "none"}, "notes_on_the_results": {"notes": ["By Löwdin's projections, Sb's valence shell holds 1.54 s and 3.29 p electrons, of which the p orbital along the axis of Vzz holds 1.14 electrons, and the two across it 1.07 each on average. These counts move charge from anions to cations, so they compare only between sites with like neighbours, and to about 0.03 electron. In our tests an imbalance of under 0.2 electron followed the gradient poorly. In a few test crystals an s electron was worth about −19 mm/s of shift, and a p electron +1."]}, "run_times": {"this_property": ["r²SCAN single point with electric field gradients (7 atoms, 3,200 k-points): 12 s on 16 vCPUs (AMD EPYC).", "r²SCAN single point with electric field gradients (7 atoms, 1,536 k-points): 20 s on 4 vCPUs (AMD EPYC).", "r²SCAN single point (7 atoms, 720 k-points): 18 s on 4 vCPUs (AMD EPYC).", "Together these used 5.7 vCPU-minutes."]}}